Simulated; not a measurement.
{"material": "amorphous Ta₆₄Hf₂₇Si₉ oxide", "family": "optical oxide films and glasses", "design": {"base": "Ta", "second": "Hf", "second_percent": 27, "third": "Si", "third_percent": 9, "fourth": null, "fourth_percent": 0}, "nominal_atomic_percent": {"Hf": 8.13, "O": 69.88, "Si": 2.71, "Ta": 19.28}, "method": "One cell of this glass, which learned potentials quenched from the melt and DFT then relaxed. One cell's values scatter about the glass's. Springs kept the hot anions from pairing. So fast a quench leaves more disorder than a real glass has, and the composition may really crystallise or unmix. VASP then calculated the cells in r²SCAN+rVV10 at one k-point, without spin. A cell counts as relaxed if no force is over 0.15 eV/Å. A learned potential proposes how the ions follow a strain or a field, and directions in which it slides are pinned. That can leave one cell's modulus a fifth too high. The moduli are Voigt's averages, an upper bound. Neighbours are counted within 1.32 times the cation's usual distance to its three nearest anions, and their means are over the cations. The mean bond length averages each kind of bond's median. The formation energy is from the elements' crystals and molecules, whose runs had their own cutoff and k-meshes, with no correction. The electrons' responses are plain r²SCAN's. The spectrum is of independent electrons on a finer mesh, with the empty bands raised by HSE06's shift. Tauc's line is fitted where α is 30,000 to 200,000 per cm, and no gap is given where it ends well below the cells' lowest transitions. The index is at 633 nm, from ε∞ in a finite field, with that spectrum's dispersion.", "check_against_measurements": {"summary": "Against measurements on dense films and bulk glasses of oxides and oxynitrides, this method's mean error, and its root-mean-square error in a change, were: density 1% low and 5% (45 cases); Young's modulus 18% low and 21% (29 cases); index 1% high and 3% (34 cases); dielectric constant κ 3% low and 37% (76 cases); Tauc gap 13% low and 23% (31 cases, and 1 with no value). Over amorphous materials of all sorts, they were 1% high and 2% for 50 bond lengths, and 1% high and 13% for 53 coordination numbers. No formation energy or thermal conductivity was compared.", "properties": {"density": {"bar": "met", "least_change_taken_as_resolved": "12%"}, "Young's modulus": {"bar": "missed, with an error in a change of 21% (23% among films), against a bar of 11% and 64% for predicting no change", "least_change_taken_as_resolved": "26%"}, "refractive index": {"bar": "missed, with an error in a change of 4.1% among films, against a bar of 3.5% and 19% for predicting no change", "least_change_taken_as_resolved": "7%"}, "dielectric constant κ": {"bar": "missed, with an error in a change of 37% (45% among films), against a bar of 15% and 90% for predicting no change", "least_change_taken_as_resolved": "57%"}, "Tauc gap": {"bar": "missed, with an error in a change of 23%, against a bar of 9% and 39% for predicting no change", "least_change_taken_as_resolved": "26%"}, "mean bond length": {"bar": "missed, with an error in a change of 2.7% among films, against a bar of 2% and 22% for predicting no change", "least_change_taken_as_resolved": "4%"}, "mean coordination number": {"bar": "missed, with an error in a change of 13% (15% among films), against a bar of 10% and 69% for predicting no change", "least_change_taken_as_resolved": "17%"}}}, "atoms_in_the_cell": {"Hf": 8, "O": 72, "Si": 3, "Ta": 20}, "density_g_per_cm3": 7.703, "youngs_modulus_gpa": 107.477, "mean_coordination": 5.581, "mean_bond_length_angstrom": 1.96, "formation_energy_ev_per_atom": -3.184, "static_dielectric_constant": 17.785, "refractive_index": 2.086, "tauc_gap_ev": 4.796, "bulk_modulus_gpa": 77.909, "shear_modulus_gpa": 42.311, "electronic_dielectric_constant": 4.189, "hse06_gap_between_levels_at_gamma_ev": 4.626, "failures": [], "structure_from_the_learned_potential": {"cubic_cell_side_angstrom": 11.131, "positions_angstrom": {"Hf": [[1.985, 1.382, 10.194], [9.876, 0.965, 10.227], [9.4, 6.456, 2.408], [10.89, 8.366, 10.493], [3.527, 6.838, 10.452], [0.167, 4.057, 8.575], [0.263, 0.269, 7.628], [5.267, 2.695, 9.4]], "O": [[2.874, 5.534, 0.546], [3.381, 8.036, 4.88], [8.036, 7.464, 3.865], [2.225, 1.285, 4.404], [2.188, 6.119, 6.205], [2.377, 0.559, 8.295], [0.473, 1.36, 0.387], [5.506, 6.543, 10.4], [7.579, 0.955, 6.195], [0.739, 5.98, 8.751], [2.046, 3.634, 7.778], [6.227, 9.092, 2.419], [1.741, 8.009, 10.726], [9.435, 9.294, 2.671], [3.533, 2.506, 10.323], [4.783, 4.176, 8.159], [4.543, 1.921, 3.185], [10.091, 9.819, 6.482], [2.652, 8.803, 8.362], [4.682, 9.767, 7.103], [1.739, 10.914, 2.33], [0.185, 1.823, 6.43], [9.372, 0.877, 8.133], [10.808, 1.694, 2.687], [7.088, 2.8, 8.277], [8.044, 0.132, 3.665], [10.754, 4.881, 6.579], [4.072, 8.408, 0.518], [10.996, 6.373, 4.002], [0.817, 8.049, 5.97], [7.04, 8.614, 11.12], [4.242, 4.331, 2.385], [10.179, 4.578, 2.188], [9.525, 2.745, 4.797], [1.345, 10.502, 6.194], [7.576, 2.427, 2.591], [8.491, 7.388, 6.609], [4.008, 10.543, 1.641], [2.648, 10.634, 10.518], [6.033, 5.279, 4.228], [9.254, 2.642, 0.326], [6.36, 2.769, 4.897], [3.241, 6.326, 8.455], [4.355, 10.44, 4.407], [7.548, 5.309, 9.325], [9.33, 0.183, 1.014], [6.756, 9.469, 5.137], [5.069, 9.936, 9.894], [0.337, 1.89, 9.055], [6.401, 0.27, 0.994], [8.68, 5.188, 4.287], [2.284, 8.156, 2.435], [7.711, 9.887, 8.038], [2.291, 5.754, 3.22], [5.789, 7.221, 5.933], [11.032, 8.243, 8.325], [8.896, 7.753, 9.541], [6.321, 2.962, 11.107], [10.285, 7.207, 0.848], [7.835, 6.121, 1.102], [10.694, 10.348, 9.58], [5.383, 0.892, 8.486], [0.303, 3.982, 10.638], [7.548, 4.893, 6.729], [1.732, 3.548, 1.784], [3.793, 4.01, 5.434], [7.824, 0.904, 10.064], [10.754, 11.032, 4.345], [0.803, 3.604, 4.331], [0.582, 8.959, 3.886], [0.339, 9.636, 0.888], [9.391, 3.763, 8.476]], "Si": [[2.748, 4.806, 1.98], [0.253, 9.637, 5.359], [7.898, 4.217, 8.181]], "Ta": [[7.319, 6.171, 5.339], [0.434, 1.753, 4.584], [11.05, 3.234, 1.181], [7.918, 1.828, 4.472], [9.11, 8.625, 7.765], [4.963, 3.725, 4.031], [1.53, 7.315, 7.668], [7.679, 9.371, 3.493], [5.653, 9.712, 0.602], [10.669, 10.789, 2.264], [10.467, 4.686, 4.825], [3.305, 4.763, 7.168], [1.736, 7.356, 4.137], [2.367, 9.411, 1.069], [7.468, 0.699, 8.049], [3.481, 0.42, 3.254], [4.961, 8.909, 5.516], [7.514, 1.835, 0.811], [3.713, 10.34, 8.668], [7.355, 6.762, 10.575]]}}, "structure_relaxed_by_dft": {"cubic_cell_side_angstrom": 11.064, "positions_angstrom": {"Hf": [[1.959, 1.396, 10.152], [9.787, 0.99, 10.166], [9.331, 6.439, 2.409], [10.832, 8.302, 10.404], [3.515, 6.81, 10.337], [0.178, 4.043, 8.512], [0.264, 0.242, 7.611], [5.2, 2.705, 9.347]], "O": [[2.841, 5.506, 0.484], [3.353, 8.022, 4.882], [7.995, 7.406, 3.857], [2.253, 1.284, 4.413], [2.154, 6.089, 6.114], [2.344, 0.577, 8.259], [0.439, 1.323, 0.404], [5.5, 6.524, 10.313], [7.523, 0.934, 6.164], [0.727, 5.989, 8.733], [2.039, 3.622, 7.708], [6.124, 8.973, 2.48], [1.75, 7.974, 10.645], [9.368, 9.223, 2.652], [3.48, 2.556, 10.283], [4.76, 4.178, 8.096], [4.566, 1.904, 3.094], [9.975, 9.757, 6.393], [2.633, 8.786, 8.29], [4.693, 9.689, 7.081], [1.732, 10.876, 2.297], [0.16, 1.827, 6.436], [9.294, 0.83, 8.092], [10.751, 1.701, 2.687], [7.014, 2.747, 8.23], [7.935, 0.157, 3.612], [10.675, 4.874, 6.562], [4.064, 8.335, 0.517], [10.93, 6.356, 3.983], [0.775, 8.002, 5.905], [7.085, 8.549, 0.07], [4.256, 4.311, 2.28], [10.154, 4.572, 2.216], [9.484, 2.731, 4.785], [1.31, 10.458, 6.13], [7.469, 2.498, 2.612], [8.453, 7.3, 6.551], [3.999, 10.457, 1.643], [2.674, 10.598, 10.462], [6.008, 5.267, 4.139], [9.178, 2.642, 0.356], [6.291, 2.757, 4.928], [3.233, 6.315, 8.338], [4.414, 10.418, 4.403], [7.543, 5.236, 9.293], [9.237, 0.189, 1.014], [6.804, 9.392, 5.182], [5.086, 9.842, 9.856], [0.317, 1.884, 9.01], [6.374, 0.245, 1.036], [8.626, 5.132, 4.243], [2.3, 8.105, 2.426], [7.615, 9.796, 8.014], [2.285, 5.707, 3.174], [5.739, 7.138, 5.915], [10.971, 8.262, 8.237], [8.864, 7.688, 9.47], [6.248, 2.958, 11.054], [10.199, 7.155, 0.817], [7.764, 6.022, 1.145], [10.647, 10.305, 9.543], [5.258, 0.876, 8.45], [0.309, 3.949, 10.576], [7.503, 4.822, 6.685], [1.747, 3.494, 1.767], [3.765, 3.991, 5.329], [7.733, 0.913, 10.013], [10.657, 10.978, 4.301], [0.833, 3.581, 4.334], [0.572, 8.918, 3.825], [0.338, 9.563, 0.875], [9.345, 3.652, 8.419]], "Si": [[2.748, 4.773, 1.921], [0.218, 9.578, 5.299], [7.861, 4.15, 8.134]], "Ta": [[7.278, 6.118, 5.306], [0.452, 1.732, 4.596], [10.982, 3.215, 1.196], [7.853, 1.839, 4.464], [9.035, 8.571, 7.694], [4.959, 3.712, 3.941], [1.525, 7.304, 7.598], [7.624, 9.318, 3.488], [5.64, 9.608, 0.635], [10.613, 10.737, 2.229], [10.417, 4.659, 4.795], [3.298, 4.743, 7.059], [1.731, 7.302, 4.112], [2.36, 9.351, 1.054], [7.397, 0.672, 8.02], [3.49, 0.426, 3.236], [4.964, 8.858, 5.482], [7.435, 1.838, 0.845], [3.742, 10.333, 8.634], [7.349, 6.696, 10.542]]}}, "run_times": ["melt and quench on the learned potential PET-MAD-S 1.6 (with VASP's single points, to correct its pressure), 6 runs (96 to 103 atoms): 7,279 to 9,492 s each on 4 vCPUs (AMD EPYC).", "r²SCAN+rVV10 relaxation in VASP, 6 runs (96 to 103 atoms): 554 to 2,420 s each on 16 vCPUs (AMD EPYC, Intel Xeon).", "r²SCAN response to a field in VASP, 4 runs (96 to 103 atoms): 826 to 3,635 s each on 16 vCPUs (AMD EPYC, Intel Xeon).", "r²SCAN+rVV10 force constants in VASP, 4 runs (96 to 103 atoms): 543 to 833 s each on 16 vCPUs (AMD EPYC, Intel Xeon).", "r²SCAN+rVV10 elastic constants in VASP, 6 runs (96 to 103 atoms): 923 to 1,409 s each on 16 vCPUs (AMD EPYC, Intel Xeon).", "HSE06 levels in VASP, 4 runs (96 to 103 atoms): 147 to 314 s each on 16 vCPUs (AMD EPYC, Intel Xeon).", "r²SCAN optical spectrum in VASP, 4 runs (96 to 103 atoms): 654 to 1,137 s each on 16 vCPUs (AMD EPYC, Intel Xeon)."]}